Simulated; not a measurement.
{"material": "amorphous Nd₀.₉La₀.₁O₁.₅ on 4H-SiC", "family": "amorphous insulators on GaN and silicon carbide", "design": {"channel": "4H-SiC", "host": "Nd", "guest": "La", "share": 0.1, "nitrogen": 0}, "what": "one periodic stack of partly crystallised Nd₀.₉La₀.₁O₁.₅ and 4H-SiC(0001), with two interfaces", "formula": "La3Nd31C120H24O63Si120", "method": "Quenched from the melt with the learned potential PET-MAD, and partly relaxed in r²SCAN (our DFT code) with the channel's inner planes held. The barriers use this stack's line-up, HSE06 edges for the channel, and dielectric-dependent PBE0 edges for the vibrating glass. The channel is two mirrored halves, whose backs are capped with hydrogen and face each other across a gap.", "check_against_measurements": {"summary": "Barriers for holes were compared with 18 photoemission values from three groups, mostly of simple oxides on GaN. A change of insulator within one group's values was 0.63 eV off, against 1.03 eV for predicting no change, but among the metal oxides alone it was hardly better than predicting no change. Barriers for electrons failed the same check (1.6 eV off, no better than no change), and oxynitrides, the interface's own dipole and the other properties are unchecked.", "properties": {"barrier for holes": {"bar": "missed, with an error in a change of 0.63 eV, where 0.5 was allowed and predicting no change gives 1.03", "least_change_taken_as_resolved": "0.65 eV"}}, "failed": {"barrier for electrons": "an error in a change of 1.63 eV, against a bar of 0.50 and 1.60 for predicting no change"}}, "known_limit": "Against 12 measured cases on GaN and SiC, ten of this method's conduction edges were within about 0.8 eV, as often high as low. MgO's was about 3 eV too low, and that of an oxide of Al and Ti 1.5 eV too high. So a change in the barrier for electrons between insulators was no better than predicting none. Where our DFT code holds a lanthanide's 4f shell in the core, it uses pslibrary's PAW files with an added f projector. That projector was set by agreement with VASP, so a repeat in VASP isn't wholly independent.", "caveats": ["The learned potential treated Nd as La. DFT has Nd with its 4f shell in the core, so the edges leave out any 4f levels.", "By our own rule, a cell is partly crystallised if its cations' strongest Bragg peak is over half a perfect crystal's. Glassy ones have 0.15 to 0.4 of it, and some lie between.", "The hybrid's gaps of these glasses can miss those of real films by about 2 eV either way. Silica's is 9.9 eV against a measured 8.9 (Afanas'ev and Stesmans, 2000), and MgO's barriers on GaN are 2.3 eV for holes and 0.1 for electrons, against a measured 1.2 and 2.8 (Supardan and colleagues, 2019)."], "caution": "Some of these results are doubtful; see the notes after them.", "quench_ps": 13.8, "partly_crystallised": true, "strongest_bragg_peak_of_the_cations": 0.622, "barriers_ev": {"electrons": 0.035, "holes": 1.78}, "r2scan_gap_at_one_k_point_ev": 1.32, "largest_force_left_ev_angstrom": 0.1, "structure_from_learned_potential": {"lattice_angstrom": [[9.228, 5.328, 0.0], [-9.228, 5.328, 0.0], [0.0, 0.0, 46.463]], "sites_fractional": [["Si", 0.0014, 0.4984, 0.5903], ["Si", 0.1677, 0.834, 0.5923], ["Si", 0.9937, 0.998, 0.5902], ["Si", 0.1646, 0.3308, 0.59], ["Si", 0.3333, 0.6668, 0.5906], ["Si", 0.3335, 0.1683, 0.5902], ["Si", 0.5016, 0.5007, 0.5928], ["Si", 0.6616, 0.8372, 0.59], ["Si", 0.502, 0.0072, 0.5902], ["Si", 0.6754, 0.3374, 0.5903], ["Si", 0.8338, 0.6675, 0.5914], ["Si", 0.8328, 0.1665, 0.5849], ["C", 0.1667, 0.6673, 0.5771], ["C", 0.3322, 0.0008, 0.5769], ["C", 0.1643, 0.1645, 0.5766], ["C", 0.334, 0.499, 0.5774], ["C", 0.4968, 0.8362, 0.5763], ["C", 0.5037, 0.3354, 0.5776], ["C", 0.6661, 0.6687, 0.5778], ["C", 0.8305, 0.9983, 0.5751], ["C", 0.6675, 0.1693, 0.5752], ["C", 0.8373, 0.5037, 0.5764], ["C", 0.0006, 0.8339, 0.5775], ["C", 0.0013, 0.334, 0.5752], ["Si", 0.1666, 0.6671, 0.5363], ["Si", 0.3326, 0.9996, 0.5361], ["Si", 0.1664, 0.1661, 0.5359], ["Si", 0.3339, 0.4999, 0.5364], ["Si", 0.4989, 0.8336, 0.5359], ["Si", 0.5008, 0.3341, 0.5364], ["Si", 0.6662, 0.6666, 0.5366], ["Si", 0.8328, 0.9994, 0.5349], ["Si", 0.6665, 0.167, 0.535], ["Si", 0.8341, 0.5011, 0.5359], ["Si", 0.0004, 0.8332, 0.5364], ["Si", 0.0003, 0.3336, 0.535], ["C", 0.1667, 0.5, 0.5222], ["C", 0.3333, 0.8333, 0.5222], ["C", 0.1667, 1.0, 0.5222], ["C", 0.3333, 0.3333, 0.5222], ["C", 0.5, 0.6667, 0.5222], ["C", 0.5, 0.1667, 0.5222], ["C", 0.6667, 0.5, 0.5222], ["C", 0.8333, 0.8333, 0.5222], ["C", 0.6667, 1.0, 0.5222], ["C", 0.8333, 0.3333, 0.5222], ["C", 0.0, 0.6667, 0.5222], ["C", 0.0, 0.1667, 0.5222], ["Si", 0.1667, 0.5, 0.4814], ["Si", 0.3333, 0.8333, 0.4814], ["Si", 0.1667, 1.0, 0.4814], ["Si", 0.3333, 0.3333, 0.4814], ["Si", 0.5, 0.6667, 0.4814], ["Si", 0.5, 0.1667, 0.4814], ["Si", 0.6667, 0.5, 0.4814], ["Si", 0.8333, 0.8333, 0.4814], ["Si", 0.6667, 1.0, 0.4814], ["Si", 0.8333, 0.3333, 0.4814], ["Si", 0.0, 0.6667, 0.4814], ["Si", 0.0, 0.1667, 0.4814], ["C", 0.1667, 0.6667, 0.4678], ["C", 0.3333, 0.0, 0.4678], ["C", 0.1667, 0.1667, 0.4678], ["C", 0.3333, 0.5, 0.4678], ["C", 0.5, 0.8333, 0.4678], ["C", 0.5, 0.3333, 0.4678], ["C", 0.6667, 0.6667, 0.4678], ["C", 0.8333, 0.0, 0.4678], ["C", 0.6667, 0.1667, 0.4678], ["C", 0.8333, 0.5, 0.4678], ["C", 0.0, 0.8333, 0.4678], ["C", 0.0, 0.3333, 0.4678], ["Si", 0.1667, 0.6667, 0.4272], ["Si", 0.3333, 0.0, 0.4272], ["Si", 0.1667, 0.1667, 0.4272], ["Si", 0.3333, 0.5, 0.4272], ["Si", 0.5, 0.8333, 0.4272], ["Si", 0.5, 0.3333, 0.4272], ["Si", 0.6667, 0.6667, 0.4272], ["Si", 0.8333, 0.0, 0.4272], ["Si", 0.6667, 0.1667, 0.4272], ["Si", 0.8333, 0.5, 0.4272], ["Si", 0.0, 0.8333, 0.4272], ["Si", 0.0, 0.3333, 0.4272], ["C", 1.0, 0.5, 0.4138], ["C", 0.1667, 0.8333, 0.4138], ["C", 0.0, 0.0, 0.4138], ["C", 0.1667, 0.3333, 0.4138], ["C", 0.3333, 0.6667, 0.4138], ["C", 0.3333, 0.1667, 0.4138], ["C", 0.5, 0.5, 0.4138], ["C", 0.6667, 0.8333, 0.4138], ["C", 0.5, 1.0, 0.4138], ["C", 0.6667, 0.3333, 0.4138], ["C", 0.8333, 0.6667, 0.4138], ["C", 0.8333, 0.1667, 0.4138], ["Si", 1.0, 0.5, 0.373], ["Si", 0.1667, 0.8333, 0.373], ["Si", 0.0, 0.0, 0.373], ["Si", 0.1667, 0.3333, 0.373], ["Si", 0.3333, 0.6667, 0.373], ["Si", 0.3333, 0.1667, 0.373], ["Si", 0.5, 0.5, 0.373], ["Si", 0.6667, 0.8333, 0.373], ["Si", 0.5, 1.0, 0.373], ["Si", 0.6667, 0.3333, 0.373], ["Si", 0.8333, 0.6667, 0.373], ["Si", 0.8333, 0.1667, 0.373], ["C", 0.1667, 0.6667, 0.3595], ["C", 0.3333, 0.0, 0.3595], ["C", 0.1667, 0.1667, 0.3595], ["C", 0.3333, 0.5, 0.3595], ["C", 0.5, 0.8333, 0.3595], ["C", 0.5, 0.3333, 0.3595], ["C", 0.6667, 0.6667, 0.3595], ["C", 0.8333, 0.0, 0.3595], ["C", 0.6667, 0.1667, 0.3595], ["C", 0.8333, 0.5, 0.3595], ["C", 0.0, 0.8333, 0.3595], ["C", 0.0, 0.3333, 0.3595], ["H", 0.1667, 0.6667, 0.3364], ["H", 0.3333, 0.0, 0.3364], ["H", 0.1667, 0.1667, 0.3364], ["H", 0.3333, 0.5, 0.3364], ["H", 0.5, 0.8333, 0.3364], ["H", 0.5, 0.3333, 0.3364], ["H", 0.6667, 0.6667, 0.3364], ["H", 0.8333, 0.0, 0.3364], ["H", 0.6667, 0.1667, 0.3364], ["H", 0.8333, 0.5, 0.3364], ["H", 0.0, 0.8333, 0.3364], ["H", 0.0, 0.3333, 0.3364], ["Si", 0.0042, 0.5001, 0.0002], ["Si", 0.1675, 0.8341, 0.9973], ["Si", 0.998, 0.9996, 0.9997], ["Si", 0.1608, 0.3252, 0.9999], ["Si", 0.3343, 0.6709, 0.9996], ["Si", 0.3333, 0.1661, 0.9993], ["Si", 0.5006, 0.5015, 0.9974], ["Si", 0.667, 0.8395, 0.9995], ["Si", 0.504, 0.0048, 0.9998], ["Si", 0.6744, 0.3369, 0.9992], ["Si", 0.834, 0.6693, 0.9993], ["Si", 0.8348, 0.1697, 0.0072], ["C", 0.1678, 0.6694, 0.0133], ["C", 0.3341, 1.0, 0.0126], ["C", 0.1664, 0.1639, 0.0138], ["C", 0.3316, 0.4985, 0.0118], ["C", 0.5012, 0.8366, 0.0136], ["C", 0.5031, 0.3355, 0.0119], ["C", 0.6655, 0.6694, 0.0123], ["C", 0.8337, 0.0002, 0.0148], ["C", 0.667, 0.1696, 0.0149], ["C", 0.8371, 0.5033, 0.0133], ["C", 0.0015, 0.8346, 0.0127], ["C", 0.0027, 0.3355, 0.0154], ["Si", 0.1668, 0.6678, 0.0538], ["Si", 0.3329, 0.9995, 0.0535], ["Si", 0.1669, 0.166, 0.0541], ["Si", 0.3333, 0.4996, 0.0533], ["Si", 0.4999, 0.8336, 0.0541], ["Si", 0.5006, 0.3341, 0.0533], ["Si", 0.6659, 0.6668, 0.0535], ["Si", 0.8333, 0.9995, 0.0551], ["Si", 0.6663, 0.1672, 0.0551], ["Si", 0.834, 0.501, 0.0539], ["Si", 0.0009, 0.8335, 0.0536], ["Si", 0.0008, 0.3341, 0.0554], ["C", 0.1667, 0.5, 0.0676], ["C", 0.3333, 0.8333, 0.0676], ["C", 0.1667, 1.0, 0.0676], ["C", 0.3333, 0.3333, 0.0676], ["C", 0.5, 0.6667, 0.0676], ["C", 0.5, 0.1667, 0.0676], ["C", 0.6667, 0.5, 0.0676], ["C", 0.8333, 0.8333, 0.0676], ["C", 0.6667, 1.0, 0.0676], ["C", 0.8333, 0.3333, 0.0676], ["C", 0.0, 0.6667, 0.0676], ["C", 0.0, 0.1667, 0.0676], ["Si", 0.1667, 0.5, 0.1084], ["Si", 0.3333, 0.8333, 0.1084], ["Si", 0.1667, 1.0, 0.1084], ["Si", 0.3333, 0.3333, 0.1084], ["Si", 0.5, 0.6667, 0.1084], ["Si", 0.5, 0.1667, 0.1084], ["Si", 0.6667, 0.5, 0.1084], ["Si", 0.8333, 0.8333, 0.1084], ["Si", 0.6667, 1.0, 0.1084], ["Si", 0.8333, 0.3333, 0.1084], ["Si", 0.0, 0.6667, 0.1084], ["Si", 0.0, 0.1667, 0.1084], ["C", 0.1667, 0.6667, 0.122], ["C", 0.3333, 0.0, 0.122], ["C", 0.1667, 0.1667, 0.122], ["C", 0.3333, 0.5, 0.122], ["C", 0.5, 0.8333, 0.122], ["C", 0.5, 0.3333, 0.122], ["C", 0.6667, 0.6667, 0.122], ["C", 0.8333, 0.0, 0.122], ["C", 0.6667, 0.1667, 0.122], ["C", 0.8333, 0.5, 0.122], ["C", 0.0, 0.8333, 0.122], ["C", 0.0, 0.3333, 0.122], ["Si", 0.1667, 0.6667, 0.1626], ["Si", 0.3333, 0.0, 0.1626], ["Si", 0.1667, 0.1667, 0.1626], ["Si", 0.3333, 0.5, 0.1626], ["Si", 0.5, 0.8333, 0.1626], ["Si", 0.5, 0.3333, 0.1626], ["Si", 0.6667, 0.6667, 0.1626], ["Si", 0.8333, 0.0, 0.1626], ["Si", 0.6667, 0.1667, 0.1626], ["Si", 0.8333, 0.5, 0.1626], ["Si", 0.0, 0.8333, 0.1626], ["Si", 0.0, 0.3333, 0.1626], ["C", 1.0, 0.5, 0.176], ["C", 0.1667, 0.8333, 0.176], ["C", 0.0, 0.0, 0.176], ["C", 0.1667, 0.3333, 0.176], ["C", 0.3333, 0.6667, 0.176], ["C", 0.3333, 0.1667, 0.176], ["C", 0.5, 0.5, 0.176], ["C", 0.6667, 0.8333, 0.176], ["C", 0.5, 1.0, 0.176], ["C", 0.6667, 0.3333, 0.176], ["C", 0.8333, 0.6667, 0.176], ["C", 0.8333, 0.1667, 0.176], ["Si", 1.0, 0.5, 0.2168], ["Si", 0.1667, 0.8333, 0.2168], ["Si", 0.0, 0.0, 0.2168], ["Si", 0.1667, 0.3333, 0.2168], ["Si", 0.3333, 0.6667, 0.2168], ["Si", 0.3333, 0.1667, 0.2168], ["Si", 0.5, 0.5, 0.2168], ["Si", 0.6667, 0.8333, 0.2168], ["Si", 0.5, 1.0, 0.2168], ["Si", 0.6667, 0.3333, 0.2168], ["Si", 0.8333, 0.6667, 0.2168], ["Si", 0.8333, 0.1667, 0.2168], ["C", 0.1667, 0.6667, 0.2303], ["C", 0.3333, 0.0, 0.2303], ["C", 0.1667, 0.1667, 0.2303], ["C", 0.3333, 0.5, 0.2303], ["C", 0.5, 0.8333, 0.2303], ["C", 0.5, 0.3333, 0.2303], ["C", 0.6667, 0.6667, 0.2303], ["C", 0.8333, 0.0, 0.2303], ["C", 0.6667, 0.1667, 0.2303], ["C", 0.8333, 0.5, 0.2303], ["C", 0.0, 0.8333, 0.2303], ["C", 0.0, 0.3333, 0.2303], ["H", 0.1667, 0.6667, 0.2534], ["H", 0.3333, 0.0, 0.2534], ["H", 0.1667, 0.1667, 0.2534], ["H", 0.3333, 0.5, 0.2534], ["H", 0.5, 0.8333, 0.2534], ["H", 0.5, 0.3333, 0.2534], ["H", 0.6667, 0.6667, 0.2534], ["H", 0.8333, 0.0, 0.2534], ["H", 0.6667, 0.1667, 0.2534], ["H", 0.8333, 0.5, 0.2534], ["H", 0.0, 0.8333, 0.2534], ["H", 0.0, 0.3333, 0.2534], ["Nd", 0.9291, 0.8032, 0.7267], ["O", 0.1305, 0.2973, 0.9657], ["O", 0.5889, 0.3454, 0.8496], ["O", 0.1429, 0.8738, 0.8109], ["O", 0.6099, 0.1701, 0.7023], ["O", 0.2178, 0.6347, 0.7855], ["O", 0.2465, 0.4449, 0.7397], ["Nd", 0.6536, 0.9666, 0.7185], ["O", 0.9769, 0.9995, 0.9651], ["O", 0.3886, 0.1097, 0.8951], ["Nd", 0.6818, 0.7092, 0.9293], ["Nd", 0.3148, 0.4849, 0.6598], ["Nd", 0.6833, 0.785, 0.7945], ["O", 0.835, 0.22, 0.8554], ["O", 0.1249, 0.0549, 0.7425], ["O", 0.4094, 0.3524, 0.6894], ["O", 0.167, 0.8331, 0.9619], ["Nd", 0.818, 0.179, 0.7986], ["O", 0.1211, 0.0681, 0.8538], ["Nd", 0.3844, 0.8594, 0.6579], ["O", 0.8896, 0.991, 0.8083], ["Nd", 0.5287, 0.2698, 0.6586], ["O", 0.0026, 0.6066, 0.8484], ["O", 0.9545, 0.0968, 0.9088], ["O", 0.5211, 0.7118, 0.6908], ["La", 0.9089, 0.2334, 0.6519], ["Nd", 0.385, 0.1019, 0.7261], ["O", 0.6279, 0.9378, 0.8334], ["Nd", 0.0551, 0.2218, 0.7244], ["O", 0.6777, 0.8668, 0.9646], ["Nd", 0.523, 0.5305, 0.7248], ["Nd", 0.1437, 0.0617, 0.6591], ["O", 0.3731, 0.8577, 0.8741], ["O", 0.1488, 0.3199, 0.6249], ["O", 0.3277, 0.1629, 0.9642], ["O", 0.527, 0.0236, 0.9653], ["O", 0.1023, 0.5235, 0.9043], ["Nd", 0.1238, 0.0637, 0.7974], ["O", 0.835, 0.6657, 0.6265], ["Nd", 0.0588, 0.4285, 0.8591], ["O", 0.4658, 0.6927, 0.9118], ["O", 0.3128, 0.3183, 0.9099], ["Nd", 0.2574, 0.4793, 0.9334], ["O", 0.0478, 0.3005, 0.8107], ["La", 0.7439, 0.78, 0.6589], ["Nd", 0.137, 0.0544, 0.9277], ["O", 0.2048, 0.663, 0.6828], ["O", 0.8034, 0.3836, 0.7857], ["O", 0.9828, 0.8357, 0.6801], ["Nd", 0.5881, 0.3935, 0.7958], ["O", 0.5125, 0.0327, 0.6247], ["O", 0.0074, 0.6479, 0.7436], ["O", 0.3363, 0.6672, 0.6256], ["O", 0.6415, 0.0369, 0.9077], ["Nd", 0.776, 0.5822, 0.8617], ["O", 0.718, 0.5183, 0.9101], ["O", 0.5014, 0.4985, 0.6282], ["O", 0.6915, 0.331, 0.9646], ["O", 0.7282, 0.8146, 0.7462], ["O", 0.3402, 0.6839, 0.9649], ["O", 0.7156, 0.7608, 0.8743], ["O", 0.6995, 0.3381, 0.6248], ["Nd", 0.9837, 0.6183, 0.661], ["O", 0.6566, 0.8555, 0.6245], ["O", 0.5022, 0.5038, 0.9617], ["O", 0.3085, 0.4896, 0.8481], ["O", 0.417, 0.9045, 0.7358], ["Nd", 0.8158, 0.1151, 0.9428], ["O", 0.1718, 0.8318, 0.6278], ["Nd", 0.4785, 0.7256, 0.8626], ["Nd", 0.9681, 0.6126, 0.9319], ["O", 0.0017, 0.4795, 0.625], ["O", 0.7491, 0.5744, 0.7062], ["Nd", 0.8737, 0.0119, 0.8619], ["Nd", 0.2352, 0.666, 0.7326], ["Nd", 0.006, 0.6323, 0.7952], ["O", 0.1116, 0.2641, 0.6787], ["O", 0.9687, 0.9926, 0.6249], ["Nd", 0.3414, 0.2824, 0.8614], ["O", 0.5153, 0.5562, 0.7782], ["O", 0.7724, 0.6394, 0.8116], ["O", 0.8326, 0.1705, 0.7472], ["O", 0.3288, 0.0327, 0.6794], ["La", 0.5176, 0.3035, 0.9316], ["Nd", 0.1688, 0.8681, 0.8612], ["Nd", 0.2728, 0.4585, 0.7926], ["O", 0.831, 0.6712, 0.9644], ["Nd", 0.5814, 0.1062, 0.8657], ["O", 0.0141, 0.4857, 0.9658], ["Nd", 0.402, 0.8703, 0.9289], ["Nd", 0.7849, 0.3791, 0.728], ["O", 0.3385, 0.2697, 0.8087], ["O", 0.5486, 0.3276, 0.7472], ["O", 0.3318, 0.1722, 0.6253], ["O", 0.0263, 0.8196, 0.9017], ["O", 0.8343, 0.0196, 0.6856], ["O", 0.9134, 0.3895, 0.6865]]}, "structure_after_r2scan": {"lattice_angstrom": [[9.228, 5.328, 0.0], [-9.228, 5.328, 0.0], [0.0, 0.0, 46.463]], "sites_fractional": [["Si", 0.9994, 0.498, 0.5907], ["Si", 0.1672, 0.8324, 0.5925], ["Si", 0.9968, 0.9996, 0.5901], ["Si", 0.1663, 0.3308, 0.5901], ["Si", 0.3321, 0.6628, 0.5913], ["Si", 0.3345, 0.1683, 0.5911], ["Si", 0.5029, 0.5017, 0.5919], ["Si", 0.6616, 0.8353, 0.59], ["Si", 0.4995, 0.0026, 0.5914], ["Si", 0.6736, 0.3385, 0.5909], ["Si", 0.8345, 0.6673, 0.5915], ["Si", 0.8318, 0.1657, 0.5802], ["C", 0.1664, 0.6656, 0.5776], ["C", 0.3327, 0.0003, 0.5775], ["C", 0.1661, 0.1653, 0.5767], ["C", 0.3339, 0.4981, 0.5771], ["C", 0.496, 0.8339, 0.5769], ["C", 0.503, 0.3347, 0.5776], ["C", 0.6676, 0.6692, 0.5775], ["C", 0.8311, 0.9983, 0.5752], ["C", 0.6655, 0.1676, 0.5762], ["C", 0.836, 0.5026, 0.5765], ["C", 0.001, 0.834, 0.5776], ["C", 0.0006, 0.3329, 0.5757], ["Si", 0.1665, 0.6672, 0.5366], ["Si", 0.3325, 0.9992, 0.5366], ["Si", 0.1674, 0.1662, 0.5361], ["Si", 0.3341, 0.4996, 0.5364], ["Si", 0.4981, 0.8327, 0.5363], ["Si", 0.5007, 0.3342, 0.5366], ["Si", 0.6663, 0.6665, 0.5365], ["Si", 0.8329, 0.9987, 0.5344], ["Si", 0.6652, 0.1666, 0.5348], ["Si", 0.8338, 0.5014, 0.5361], ["Si", 0.001, 0.8333, 0.5366], ["Si", 0.0009, 0.3341, 0.5346], ["C", 0.1667, 0.5, 0.5222], ["C", 0.3333, 0.8333, 0.5222], ["C", 0.1667, 1.0, 0.5222], ["C", 0.3333, 0.3333, 0.5222], ["C", 0.5, 0.6667, 0.5222], ["C", 0.5, 0.1667, 0.5222], ["C", 0.6667, 0.5, 0.5222], ["C", 0.8333, 0.8333, 0.5222], ["C", 0.6667, 1.0, 0.5222], ["C", 0.8333, 0.3333, 0.5222], ["C", 0.0, 0.6667, 0.5222], ["C", 0.0, 0.1667, 0.5222], ["Si", 0.1667, 0.5, 0.4814], ["Si", 0.3333, 0.8333, 0.4814], ["Si", 0.1667, 1.0, 0.4814], ["Si", 0.3333, 0.3333, 0.4814], ["Si", 0.5, 0.6667, 0.4814], ["Si", 0.5, 0.1667, 0.4814], ["Si", 0.6667, 0.5, 0.4814], ["Si", 0.8333, 0.8333, 0.4814], ["Si", 0.6667, 1.0, 0.4814], ["Si", 0.8333, 0.3333, 0.4814], ["Si", 0.0, 0.6667, 0.4814], ["Si", 0.0, 0.1667, 0.4814], ["C", 0.1667, 0.6667, 0.4678], ["C", 0.3333, 0.0, 0.4678], ["C", 0.1667, 0.1667, 0.4678], ["C", 0.3333, 0.5, 0.4678], ["C", 0.5, 0.8333, 0.4678], ["C", 0.5, 0.3333, 0.4678], ["C", 0.6667, 0.6667, 0.4678], ["C", 0.8333, 0.0, 0.4678], ["C", 0.6667, 0.1667, 0.4678], ["C", 0.8333, 0.5, 0.4678], ["C", 0.0, 0.8333, 0.4678], ["C", 0.0, 0.3333, 0.4678], ["Si", 0.1667, 0.6667, 0.4272], ["Si", 0.3333, 0.0, 0.4272], ["Si", 0.1667, 0.1667, 0.4272], ["Si", 0.3333, 0.5, 0.4272], ["Si", 0.5, 0.8333, 0.4272], ["Si", 0.5, 0.3333, 0.4272], ["Si", 0.6667, 0.6667, 0.4272], ["Si", 0.8333, 0.0, 0.4272], ["Si", 0.6667, 0.1667, 0.4272], ["Si", 0.8333, 0.5, 0.4272], ["Si", 0.0, 0.8333, 0.4272], ["Si", 0.0, 0.3333, 0.4272], ["C", 1.0, 0.5, 0.4138], ["C", 0.1667, 0.8333, 0.4138], ["C", 0.0, 0.0, 0.4138], ["C", 0.1667, 0.3333, 0.4138], ["C", 0.3333, 0.6667, 0.4138], ["C", 0.3333, 0.1667, 0.4138], ["C", 0.5, 0.5, 0.4138], ["C", 0.6667, 0.8333, 0.4138], ["C", 0.5, 1.0, 0.4138], ["C", 0.6667, 0.3333, 0.4138], ["C", 0.8333, 0.6667, 0.4138], ["C", 0.8333, 0.1667, 0.4138], ["Si", 1.0, 0.5, 0.373], ["Si", 0.1667, 0.8333, 0.373], ["Si", 0.0, 0.0, 0.373], ["Si", 0.1667, 0.3333, 0.373], ["Si", 0.3333, 0.6667, 0.373], ["Si", 0.3333, 0.1667, 0.373], ["Si", 0.5, 0.5, 0.373], ["Si", 0.6667, 0.8333, 0.373], ["Si", 0.5, 1.0, 0.373], ["Si", 0.6667, 0.3333, 0.373], ["Si", 0.8333, 0.6667, 0.373], ["Si", 0.8333, 0.1667, 0.373], ["C", 0.1667, 0.6667, 0.3595], ["C", 0.3333, 0.0, 0.3595], ["C", 0.1667, 0.1667, 0.3595], ["C", 0.3333, 0.5, 0.3595], ["C", 0.5, 0.8333, 0.3595], ["C", 0.5, 0.3333, 0.3595], ["C", 0.6667, 0.6667, 0.3595], ["C", 0.8333, 0.0, 0.3595], ["C", 0.6667, 0.1667, 0.3595], ["C", 0.8333, 0.5, 0.3595], ["C", 0.0, 0.8333, 0.3595], ["C", 0.0, 0.3333, 0.3595], ["H", 0.1667, 0.6667, 0.3364], ["H", 0.3333, 0.0, 0.3364], ["H", 0.1667, 0.1667, 0.3364], ["H", 0.3333, 0.5, 0.3364], ["H", 0.5, 0.8333, 0.3364], ["H", 0.5, 0.3333, 0.3364], ["H", 0.6667, 0.6667, 0.3364], ["H", 0.8333, 0.0, 0.3364], ["H", 0.6667, 0.1667, 0.3364], ["H", 0.8333, 0.5, 0.3364], ["H", 0.0, 0.8333, 0.3364], ["H", 0.0, 0.3333, 0.3364], ["Si", 0.0014, 0.4987, 0.0009], ["Si", 0.1663, 0.8319, 0.9969], ["Si", 0.0012, 0.9975, 0.9997], ["Si", 0.1571, 0.3219, 0.9994], ["Si", 0.3315, 0.6664, 0.9983], ["Si", 0.3323, 0.1641, 0.999], ["Si", 0.5004, 0.4985, 0.9967], ["Si", 0.6645, 0.8356, 0.9978], ["Si", 0.4995, 0.0015, 0.9991], ["Si", 0.6735, 0.3369, 0.9995], ["Si", 0.8348, 0.667, 0.9986], ["Si", 0.8323, 0.1684, 0.0104], ["C", 0.1677, 0.6678, 0.0129], ["C", 0.3321, 0.9982, 0.0126], ["C", 0.1661, 0.1633, 0.0136], ["C", 0.33, 0.4955, 0.0109], ["C", 0.4996, 0.8336, 0.0124], ["C", 0.5016, 0.3334, 0.0119], ["C", 0.6658, 0.668, 0.0113], ["C", 0.8329, 0.9995, 0.0131], ["C", 0.6647, 0.1668, 0.0145], ["C", 0.8356, 0.5022, 0.0137], ["C", 0.0006, 0.8322, 0.0127], ["C", 0.0003, 0.3328, 0.0155], ["Si", 0.1671, 0.668, 0.0535], ["Si", 0.3322, 0.9986, 0.0534], ["Si", 0.1674, 0.1659, 0.0539], ["Si", 0.333, 0.4988, 0.0528], ["Si", 0.4991, 0.8325, 0.0534], ["Si", 0.5003, 0.3341, 0.0531], ["Si", 0.6655, 0.6663, 0.0529], ["Si", 0.8331, 0.9988, 0.055], ["Si", 0.6652, 0.1667, 0.0554], ["Si", 0.8337, 0.5013, 0.054], ["Si", 0.0012, 0.833, 0.0534], ["Si", 0.001, 0.3343, 0.0558], ["C", 0.1667, 0.5, 0.0676], ["C", 0.3333, 0.8333, 0.0676], ["C", 0.1667, 1.0, 0.0676], ["C", 0.3333, 0.3333, 0.0676], ["C", 0.5, 0.6667, 0.0676], ["C", 0.5, 0.1667, 0.0676], ["C", 0.6667, 0.5, 0.0676], ["C", 0.8333, 0.8333, 0.0676], ["C", 0.6667, 1.0, 0.0676], ["C", 0.8333, 0.3333, 0.0676], ["C", 0.0, 0.6667, 0.0676], ["C", 0.0, 0.1667, 0.0676], ["Si", 0.1667, 0.5, 0.1084], ["Si", 0.3333, 0.8333, 0.1084], ["Si", 0.1667, 1.0, 0.1084], ["Si", 0.3333, 0.3333, 0.1084], ["Si", 0.5, 0.6667, 0.1084], ["Si", 0.5, 0.1667, 0.1084], ["Si", 0.6667, 0.5, 0.1084], ["Si", 0.8333, 0.8333, 0.1084], ["Si", 0.6667, 1.0, 0.1084], ["Si", 0.8333, 0.3333, 0.1084], ["Si", 0.0, 0.6667, 0.1084], ["Si", 0.0, 0.1667, 0.1084], ["C", 0.1667, 0.6667, 0.122], ["C", 0.3333, 0.0, 0.122], ["C", 0.1667, 0.1667, 0.122], ["C", 0.3333, 0.5, 0.122], ["C", 0.5, 0.8333, 0.122], ["C", 0.5, 0.3333, 0.122], ["C", 0.6667, 0.6667, 0.122], ["C", 0.8333, 0.0, 0.122], ["C", 0.6667, 0.1667, 0.122], ["C", 0.8333, 0.5, 0.122], ["C", 0.0, 0.8333, 0.122], ["C", 0.0, 0.3333, 0.122], ["Si", 0.1667, 0.6667, 0.1626], ["Si", 0.3333, 0.0, 0.1626], ["Si", 0.1667, 0.1667, 0.1626], ["Si", 0.3333, 0.5, 0.1626], ["Si", 0.5, 0.8333, 0.1626], ["Si", 0.5, 0.3333, 0.1626], ["Si", 0.6667, 0.6667, 0.1626], ["Si", 0.8333, 0.0, 0.1626], ["Si", 0.6667, 0.1667, 0.1626], ["Si", 0.8333, 0.5, 0.1626], ["Si", 0.0, 0.8333, 0.1626], ["Si", 0.0, 0.3333, 0.1626], ["C", 1.0, 0.5, 0.176], ["C", 0.1667, 0.8333, 0.176], ["C", 0.0, 0.0, 0.176], ["C", 0.1667, 0.3333, 0.176], ["C", 0.3333, 0.6667, 0.176], ["C", 0.3333, 0.1667, 0.176], ["C", 0.5, 0.5, 0.176], ["C", 0.6667, 0.8333, 0.176], ["C", 0.5, 1.0, 0.176], ["C", 0.6667, 0.3333, 0.176], ["C", 0.8333, 0.6667, 0.176], ["C", 0.8333, 0.1667, 0.176], ["Si", 1.0, 0.5, 0.2168], ["Si", 0.1667, 0.8333, 0.2168], ["Si", 0.0, 0.0, 0.2168], ["Si", 0.1667, 0.3333, 0.2168], ["Si", 0.3333, 0.6667, 0.2168], ["Si", 0.3333, 0.1667, 0.2168], ["Si", 0.5, 0.5, 0.2168], ["Si", 0.6667, 0.8333, 0.2168], ["Si", 0.5, 1.0, 0.2168], ["Si", 0.6667, 0.3333, 0.2168], ["Si", 0.8333, 0.6667, 0.2168], ["Si", 0.8333, 0.1667, 0.2168], ["C", 0.1667, 0.6667, 0.2303], ["C", 0.3333, 0.0, 0.2303], ["C", 0.1667, 0.1667, 0.2303], ["C", 0.3333, 0.5, 0.2303], ["C", 0.5, 0.8333, 0.2303], ["C", 0.5, 0.3333, 0.2303], ["C", 0.6667, 0.6667, 0.2303], ["C", 0.8333, 0.0, 0.2303], ["C", 0.6667, 0.1667, 0.2303], ["C", 0.8333, 0.5, 0.2303], ["C", 0.0, 0.8333, 0.2303], ["C", 0.0, 0.3333, 0.2303], ["H", 0.1667, 0.6667, 0.2534], ["H", 0.3333, 0.0, 0.2534], ["H", 0.1667, 0.1667, 0.2534], ["H", 0.3333, 0.5, 0.2534], ["H", 0.5, 0.8333, 0.2534], ["H", 0.5, 0.3333, 0.2534], ["H", 0.6667, 0.6667, 0.2534], ["H", 0.8333, 0.0, 0.2534], ["H", 0.6667, 0.1667, 0.2534], ["H", 0.8333, 0.5, 0.2534], ["H", 0.0, 0.8333, 0.2534], ["H", 0.0, 0.3333, 0.2534], ["Nd", 0.9411, 0.7716, 0.7276], ["O", 0.1168, 0.2909, 0.9652], ["O", 0.5947, 0.3167, 0.8489], ["O", 0.1439, 0.8295, 0.8118], ["O", 0.6148, 0.1504, 0.7035], ["O", 0.2521, 0.6314, 0.7826], ["O", 0.2452, 0.4136, 0.7409], ["Nd", 0.6636, 0.9559, 0.7203], ["O", 0.9862, 0.9948, 0.9648], ["O", 0.3934, 0.0839, 0.8933], ["Nd", 0.6909, 0.6907, 0.9284], ["Nd", 0.3281, 0.4578, 0.659], ["Nd", 0.7074, 0.7714, 0.7936], ["O", 0.8519, 0.1833, 0.8537], ["O", 0.1363, 0.0262, 0.7439], ["O", 0.4325, 0.3479, 0.6874], ["O", 0.1619, 0.8295, 0.9613], ["Nd", 0.8403, 0.1752, 0.799], ["O", 0.1324, 0.0359, 0.8523], ["Nd", 0.3667, 0.8329, 0.6581], ["O", 0.9199, 0.9983, 0.8058], ["Nd", 0.5278, 0.2324, 0.6597], ["O", 0.0096, 0.5795, 0.8506], ["O", 0.9473, 0.0354, 0.9082], ["O", 0.4989, 0.6733, 0.6914], ["La", 0.9181, 0.2163, 0.6532], ["Nd", 0.393, 0.0779, 0.7263], ["O", 0.644, 0.8965, 0.8331], ["Nd", 0.0678, 0.1926, 0.726], ["O", 0.678, 0.8605, 0.9622], ["Nd", 0.5346, 0.5101, 0.7247], ["Nd", 0.1405, 0.0286, 0.6581], ["O", 0.396, 0.8404, 0.8735], ["O", 0.1501, 0.3232, 0.6249], ["O", 0.3253, 0.1599, 0.9639], ["O", 0.5161, 0.0222, 0.9646], ["O", 0.0927, 0.4786, 0.9073], ["Nd", 0.1414, 0.025, 0.7978], ["O", 0.8366, 0.6651, 0.6267], ["Nd", 0.0655, 0.4028, 0.8607], ["O", 0.4764, 0.672, 0.9112], ["O", 0.309, 0.2922, 0.9087], ["Nd", 0.2701, 0.4623, 0.9333], ["O", 0.0495, 0.3658, 0.809], ["La", 0.7322, 0.7641, 0.6589], ["Nd", 0.1442, 0.016, 0.9282], ["O", 0.1805, 0.6663, 0.6851], ["O", 0.7926, 0.3557, 0.7844], ["O", 0.9703, 0.8173, 0.681], ["Nd", 0.5918, 0.3802, 0.7956], ["O", 0.508, 0.0228, 0.6264], ["O", 0.0149, 0.6147, 0.7459], ["O", 0.3343, 0.6552, 0.6264], ["O", 0.6639, 0.0414, 0.9096], ["Nd", 0.7826, 0.5521, 0.8612], ["O", 0.7275, 0.5, 0.9101], ["O", 0.5075, 0.5065, 0.6272], ["O", 0.6909, 0.333, 0.9651], ["O", 0.7479, 0.7986, 0.7447], ["O", 0.3363, 0.6723, 0.9633], ["O", 0.724, 0.7313, 0.8744], ["O", 0.6928, 0.337, 0.6254], ["Nd", 0.9637, 0.592, 0.6621], ["O", 0.6631, 0.8567, 0.6245], ["O", 0.5044, 0.4981, 0.9608], ["O", 0.311, 0.462, 0.8481], ["O", 0.4214, 0.8817, 0.7334], ["Nd", 0.8564, 0.1014, 0.9428], ["O", 0.1705, 0.8301, 0.6282], ["Nd", 0.4887, 0.6949, 0.8624], ["Nd", 0.9696, 0.5932, 0.9321], ["O", 0.9955, 0.474, 0.6251], ["O", 0.7597, 0.5496, 0.7078], ["Nd", 0.8823, 0.9757, 0.86], ["Nd", 0.2439, 0.6425, 0.7317], ["Nd", 0.0276, 0.5848, 0.7962], ["O", 0.1151, 0.2251, 0.6792], ["O", 0.9738, 0.0007, 0.6247], ["Nd", 0.346, 0.2498, 0.8611], ["O", 0.5249, 0.5464, 0.7782], ["O", 0.7741, 0.6171, 0.8127], ["O", 0.8479, 0.1523, 0.7474], ["O", 0.3305, 0.0175, 0.6799], ["La", 0.5204, 0.2809, 0.9316], ["Nd", 0.1827, 0.839, 0.8614], ["Nd", 0.2842, 0.4444, 0.7922], ["O", 0.8376, 0.666, 0.9635], ["Nd", 0.597, 0.0807, 0.8669], ["O", 0.0081, 0.4783, 0.9671], ["Nd", 0.4371, 0.8603, 0.9286], ["Nd", 0.7865, 0.3567, 0.7294], ["O", 0.3382, 0.2467, 0.8078], ["O", 0.5486, 0.3076, 0.7474], ["O", 0.3334, 0.1729, 0.6264], ["O", 0.0472, 0.7966, 0.9016], ["O", 0.8074, 0.9983, 0.6826], ["O", 0.91, 0.3693, 0.6858]]}, "definitions": "The barrier for holes is the channel's valence edge less the insulator's, and that for electrons is the insulator's conduction edge less the channel's. By our own rule, the glass's valence edge passes over one filled level for every 20 anions, which in oxides usually puts it 0.2 to 0.7 eV under the highest, and with nitrogen can put it further. Its conduction edge passes over up to as many empty levels that are spread over fewer than ten atoms.", "notes_on_the_results": {"caveats": ["Half or more of this design's stacks partly crystallised, so its mean barriers aren't those of a wholly amorphous insulator."]}, "run_times": ["r²SCAN and HSE06 on the channel's crystal in our DFT code (8 atoms): 8 s on 16 vCPUs (Intel Xeon).", "melt, quench and vibrations of the glass with PET-MAD, 6 runs (95 atoms): 1,257 to 1,837 s each on 4 vCPUs (AMD EPYC).", "r²SCAN relaxation of the glass in our DFT code, 6 runs (95 atoms): 198 to 1,116 s each on 16 vCPUs (Intel Xeon).", "levels of the glass in our DFT code, once with HSE06 and twice with dielectric-dependent PBE0, 6 runs (95 atoms): 333 to 996 s each on 16 vCPUs (AMD EPYC, Intel Xeon).", "melt and quench of the insulator on the channel with PET-MAD, 10 runs (265 atoms): 1,030 to 1,501 s each on 16 vCPUs (AMD EPYC).", "r²SCAN relaxation of the stack in our DFT code, 10 runs (361 atoms): 321 to 881 s each on 16 vCPUs (Intel Xeon)."]}